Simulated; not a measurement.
{"formula": "KPbAcO3", "space_group": "P2_1/m", "property": "effective masses", "method": {"name": "r²SCAN+rVV10 without spin–orbit coupling or phonons, as the bare bands' conductivity masses, averaged over each edge's carriers at 300 K", "program": "The DFT code and BoltzTraP2 26.3.1", "known_error": "Without spin–orbit coupling, masses in compounds of Tl, Pb, Bi, Po or At can be far off, and in our tests on two lead chalcogenides were about four times the measured ones or more."}, "notes": ["A carrier's mass is the harmonic mean over directions.", "The distance to the next band is the least at one k-point, among the states within 0.1 eV of the edge.", "Spin–orbit coupling on its heavy atoms can change the masses markedly.", "Coordinates of k are in the reciprocal axes of the conventional cell.", "The remaining notes are on the crystal's structure and ground state.", "The gap in r²SCAN+rVV10 is typically 20 to 30% too narrow, by our tests.", "With spin–orbit coupling a gap in r²SCAN+rVV10 is usually too narrow, so it needn't be nearer the real one than the gap without."], "structure": {"cell": {"a": 7.059, "b": 3.748, "c": 9.088, "beta": 94.38}, "sites": [["K", "2e", 0.1043, 0.25, 0.303], ["Pb", "2e", 0.7413, 0.25, 0.0195], ["Ac", "2e", 0.4021, 0.25, 0.6626], ["O", "2e", 0.1447, 0.25, 0.8335], ["O", "2e", 0.4949, 0.25, 0.162], ["O", "2e", 0.6914, 0.25, 0.5114]], "relaxed_in": "r²SCAN+rVV10", "starting_structure": "a calculated one from the Alexandria database"}, "values": {"electron_mass_mₑ": 0.44, "electron_masses_by_direction_mₑ": {"along b": 0.35, "at 6° from [10−1]": 0.46, "at 20° from [101]": 0.57}, "electron_density_of_states_mass_mₑ": 0.44, "effective_density_of_conduction_states_at_300_K_per_cm3": 7.3e+18, "conduction_bottom_at": "zone-boundary point k = (0, 0, 0.5)", "distance_to_the_next_conduction_band_eV": 0.9, "hole_mass_mₑ": 2.7, "hole_masses_by_direction_mₑ": {"along [10−1]": 1.6, "along b": 3.8, "at 13° from [101]": 4.5}, "hole_density_of_states_mass_mₑ": 4.9, "effective_density_of_valence_states_at_300_K_per_cm3": 2.7e+20, "valence_top_at": "near k = (0.5, 0.45, −0.5)", "distance_to_the_next_valence_band_eV": 0.0}, "ground_state": {"method": "r²SCAN+rVV10", "program": "dft", "energy_above_hull_meV_per_atom": 103, "magnetic_order": "none"}, "run_times": {"this_property": ["r²SCAN+rVV10 single point with band energies, 6 runs (12 atoms, 40 k-points): from 19 s (bands at 70 k-points) to 54 s (bands at 320 k-points) on 16 vCPUs (Intel Xeon), summing to 3.4 min.", "r²SCAN+rVV10 single point with band energies (12 atoms, 40 k-points, bands at 1 k-point): 32 s on 4 vCPUs (Intel Xeon).", "BoltzTraP2, band interpolation and Boltzmann transport (12 atoms, 5 bands, 661 irreducible k-points): 29 s on 4 vCPUs (AMD EPYC).", "Together these used 58 vCPU-minutes."]}}